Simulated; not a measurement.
{"film": "amorphous In–Ga–Zn oxide (In:Ga:Zn = 3:1:1)", "defect": "none", "method": "Plane-wave PAW DFT in VASP 6.6.1, with the potentials In_d, Ga_d_GW, Zn, O and H, at 450 eV, in a periodic amorphous cell of about 72 metal atoms, made self-consistent at the one k-point (¼, ¼, ¼). Each run begins with a rough one in PBEsol, which in a charged cell gives a BRMIX warning, as it starts from neutral atoms. Every run is a single point at a structure that r²SCAN relaxed in our DFT code, in a cell that a learned potential had quenched. r²SCAN and LAK are meta-GGAs, and HSE06 is a screened hybrid. A shift is a core electron's binding energy, as XPS sees it, less its element's mean in the perfect cell. An initial-state shift has no hole, and is that of the depth of r²SCAN's 1s level, for the metals too. A shift with the hole comes from the cost in total energy of taking an electron from one atom's O 1s, In 3d, Ga 2p or Zn 2p shell and out of the cell, while the valence electrons relax, without spin, and the atoms and the other core electrons are held. That cost less the 1s level's depth is set against its mean over eight O, or two atoms of that metal, drawn at random from the perfect cell, and the difference is added to the initial-state shift. So a cell's drawn atoms of one element have the same mean shift in every method, and the methods' agreement on the metals is partly by construction. The crystals were relaxed in r²SCAN in VASP, and then run likewise. In, Ga and Zn count as bonded to O within 2.65, 2.35 and 2.5 Å, and to H within 2.45, 2.2 and 2.25, and H to O within 1.3.", "film's_making": "The film is modelled by 8 cubic, periodic and stoichiometric cells of 168 atoms, with no surface and no hydrogen of their own. A learned potential cooled each from a melt, at 10 K/ps from 1,900 to 700 K, at no pressure. r²SCAN relaxed the cells to zero pressure, though a cube keeps a shear stress of about 1 GPa, and aged them: it put a vacancy (neutral, and +2) or a proton at each O, or a hydride beside each metal atom, relaxed, undid that and relaxed again, and kept any form that was over 0.04 eV lower with no O–O or metal–metal bond. A wider search can still find lower ones. A sputtered or ALD film isn't made so, and its structure may differ.", "known_errors": "An initial-state shift can have the wrong sign beside a defect: in our first 450 or so defects, r²SCAN's hole added 0.4 to 1.0 eV at a hydroxyl, and took 0.3 to 1.0 eV from a metal with trapped electrons, 0.2 ± 0.1 from a hydride's metal and 0.1 ± 0.2 from an O beside a vacancy. Beside a charged defect that was alone, with no free carriers, the shifts would be roughly 0.2 eV higher for each positive charge and lower for each negative one, which can be 100% of them, and that isn't added. The few drawn atoms leave the zero of the shifts with a hole unsure by about 0.04 eV, or 8% of a shift of 0.5 eV. In five defects' cells, a cutoff of 600 eV or four k-points moved r²SCAN's shifts by at most 0.01 eV, or 2% of their mean size. Between gases, such shifts were within about 5% of those of PySCF with all electrons, though each metal had only two or three gases. No larger cell was tried, and no second code has repeated a film.", "lab_check": "Against hydroxyls' measured O 1s shifts in eight crystalline hydroxides and oxyhydroxides, r²SCAN's were 14% (0.16 eV) off on average, mostly too small, which passes our bar of 25%. LAK's and HSE06's were 12% off. In amorphous InGaZnO₄, ZnGa₂O₄ and ZnAl₂O₄, seven separations of O 1s from a metal's line, less the same in that metal's own oxide, were 92% (0.23 eV) off in r²SCAN, which misses that bar, though the sources themselves scatter by 0.1 to 0.3 eV. The shifts of metal–metal bonds in GaSe and InSe had the right sign and were 33% too small, but are too few for a test. No shift at a vacancy or a hydride was checked.", "series": "XPS shifts: perfect cells of amorphous In–Ga–Zn oxide (In:Ga:Zn = 3:1:1)", "cell": {"name": "cell 4", "atoms": "In42 Ga14 Zn14 O98", "side_Å": 13.01, "film's_density_g/cm³": 6.27}, "atoms": [{"line": "In 3d of atom 8", "neighbours": "O at 2.05, 2.09, 2.23, 2.23, 2.27 and 2.47 Å; nearest metal Ga at 3.23 Å", "initial-state_shift_in_r²SCAN_eV": -0.03, "shift_with_the_hole_eV": {"r²SCAN": -0.07, "LAK": -0.05, "HSE06": -0.09}}, {"line": "In 3d of atom 38", "neighbours": "O at 2.07, 2.08, 2.13, 2.15 and 2.15 Å; nearest metal In at 3.16 Å", "initial-state_shift_in_r²SCAN_eV": 0.34, "shift_with_the_hole_eV": {"r²SCAN": 0.37, "LAK": 0.36, "HSE06": 0.39}}, {"line": "Ga 2p of atom 44", "neighbours": "O at 1.81, 1.85, 1.87 and 1.95 Å; nearest metal In at 2.96 Å", "initial-state_shift_in_r²SCAN_eV": 0.52, "shift_with_the_hole_eV": {"r²SCAN": 0.49, "LAK": 0.53, "HSE06": 0.51}}, {"line": "Ga 2p of atom 55", "neighbours": "O at 1.79, 1.82, 1.83 and 1.90 Å; nearest metal Zn at 3.16 Å", "initial-state_shift_in_r²SCAN_eV": -0.19, "shift_with_the_hole_eV": {"r²SCAN": -0.17, "LAK": -0.2, "HSE06": -0.18}}, {"line": "Zn 2p of atom 57", "neighbours": "O at 1.96, 2.03, 2.03 and 2.04 Å; nearest metal Zn at 3.12 Å", "initial-state_shift_in_r²SCAN_eV": 0.1, "shift_with_the_hole_eV": {"r²SCAN": 0.1, "LAK": 0.09, "HSE06": 0.11}}, {"line": "Zn 2p of atom 60", "neighbours": "O at 1.90, 1.97, 2.00, 2.17 and 2.40 Å; nearest metal Zn at 2.92 Å", "initial-state_shift_in_r²SCAN_eV": -0.32, "shift_with_the_hole_eV": {"r²SCAN": -0.31, "LAK": -0.31, "HSE06": -0.33}}, {"line": "O 1s of atom 73", "neighbours_(and_how_many_O_each_metal_has)": "Ga at 1.82 Å (4 O), In at 2.07 Å (5 O), In at 2.09 Å (6 O)", "initial-state_shift_in_r²SCAN_eV": 0.04, "shift_with_the_hole_eV": {"r²SCAN": 0.22, "LAK": 0.21, "HSE06": 0.23}}, {"line": "O 1s of atom 77", "neighbours_(and_how_many_O_each_metal_has)": "Ga at 1.83 Å (4 O), Ga at 1.89 Å (5 O), Zn at 1.97 Å (5 O)", "initial-state_shift_in_r²SCAN_eV": 0.04, "shift_with_the_hole_eV": {"r²SCAN": 0.32, "LAK": 0.32, "HSE06": 0.29}}, {"line": "O 1s of atom 82", "neighbours_(and_how_many_O_each_metal_has)": "In at 2.07 Å (5 O), In at 2.18 Å (6 O), In at 2.25 Å (6 O)", "initial-state_shift_in_r²SCAN_eV": -0.47, "shift_with_the_hole_eV": {"r²SCAN": -0.74, "LAK": -0.73, "HSE06": -0.76}}, {"line": "O 1s of atom 87", "neighbours_(and_how_many_O_each_metal_has)": "Zn at 2.00 Å (4 O), In at 2.10 Å (5 O), In at 2.16 Å (6 O), In at 2.53 Å (6 O)", "initial-state_shift_in_r²SCAN_eV": -0.01, "shift_with_the_hole_eV": {"r²SCAN": -0.2, "LAK": -0.22, "HSE06": -0.21}}, {"line": "O 1s of atom 100", "neighbours_(and_how_many_O_each_metal_has)": "Ga at 1.90 Å (4 O), In at 2.22 Å (6 O), In at 2.32 Å (6 O)", "initial-state_shift_in_r²SCAN_eV": -0.29, "shift_with_the_hole_eV": {"r²SCAN": -0.45, "LAK": -0.44, "HSE06": -0.48}}, {"line": "O 1s of atom 126", "neighbours_(and_how_many_O_each_metal_has)": "Ga at 1.89 Å (4 O), Zn at 1.91 Å (5 O), In at 2.11 Å (5 O), In at 2.29 Å (5 O)", "initial-state_shift_in_r²SCAN_eV": 0.4, "shift_with_the_hole_eV": {"r²SCAN": 0.54, "LAK": 0.53, "HSE06": 0.56}}, {"line": "O 1s of atom 158", "neighbours_(and_how_many_O_each_metal_has)": "Ga at 1.95 Å (4 O), In at 2.15 Å (5 O), In at 2.18 Å (5 O), In at 2.25 Å (6 O)", "initial-state_shift_in_r²SCAN_eV": 0.78, "shift_with_the_hole_eV": {"r²SCAN": 0.71, "LAK": 0.72, "HSE06": 0.74}}, {"line": "O 1s of atom 167", "neighbours_(and_how_many_O_each_metal_has)": "Ga at 1.81 Å (4 O), In at 2.08 Å (6 O), In at 2.17 Å (5 O)", "initial-state_shift_in_r²SCAN_eV": -0.21, "shift_with_the_hole_eV": {"r²SCAN": -0.12, "LAK": -0.11, "HSE06": -0.11}}], "initial-state_shifts_of_all_its_atoms_in_r²SCAN_eV": {"In": {"atoms": 42, "standard_deviation": 0.25, "least": -0.44, "most": 0.43, "mean_by_neighbours,_where_three_or_more_have_them": {"the 20 with 5 O": 0.1, "the 22 with 6 O": -0.09}}, "Ga": {"atoms": 14, "standard_deviation": 0.28, "least": -0.62, "most": 0.52, "mean_by_neighbours,_where_three_or_more_have_them": {"the 12 with 4 O": 0.04}}, "Zn": {"atoms": 14, "standard_deviation": 0.19, "least": -0.32, "most": 0.46, "mean_by_neighbours,_where_three_or_more_have_them": {"the 10 with 4 O": 0.04, "the 4 with 5 O": -0.1}}, "O": {"atoms": 98, "standard_deviation": 0.33, "least": -0.82, "most": 0.81, "mean_by_neighbours,_where_three_or_more_have_them": {"the 18 with In2Ga": -0.06, "the 4 with In2Ga2": 0.3, "the 3 with In2GaZn": 0.24, "the 6 with In2Zn": -0.45, "the 8 with In2Zn2": -0.04, "the 9 with In3": -0.32, "the 11 with In3Ga": 0.24, "the 12 with In3Zn": 0.05, "the 12 with In4": 0.0, "the 3 with InGaZn": -0.15}}}, "mean_binding_energy_of_O_1s_less_a_metal_line's,_less_the_same_in_its_crystalline_oxide_eV": {"In 3d, against In₂O₃": {"r²SCAN": 0.03, "LAK": 0.04, "HSE06": 0.0}, "Ga 2p, against β-Ga₂O₃": {"r²SCAN": -0.46, "LAK": -0.43, "HSE06": -0.46}, "Zn 2p, against ZnO": {"r²SCAN": -0.41, "LAK": -0.38, "HSE06": -0.37}}, "mean_seconds_for_one_hole_on_16_vCPUs,_with_the_last_two_starting_from_r²SCAN's_orbitals": {"the start in PBEsol": 277, "r²SCAN": 459, "LAK": 641, "HSE06": 2765}, "run_times": ["r²SCAN ground state, with core levels and field gradients, in VASP (168 atoms): 842 s on 16 vCPUs (AMD EPYC).", "single points with a core hole in r²SCAN, then LAK, then HSE06, in VASP, 14 runs (168 atoms): 2,374 to 5,381 s each on 16 vCPUs (AMD EPYC, Intel Xeon).", "LAK ground state, with core levels and field gradients, in VASP (168 atoms): 495 s on 16 vCPUs (Intel Xeon).", "HSE06 ground state, with core levels and field gradients, in VASP (168 atoms): 3,677 s on 16 vCPUs (AMD EPYC)."]}